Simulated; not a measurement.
{"formula": "YAl2Si2", "space_group": "P-3m1", "property": "surface energy and work function", "of": {"face": "(1 0 -1 1)", "termination": "Al, with Si at 0.75 Å beneath it as cut"}, "method": {"name": "r²SCAN on a slab", "program": "dft", "known_error": "In our r²SCAN tests, work functions were 0.2 eV too low on average and up to 0.7 (37 faces of 16 crystals), and five elements' mean surface energies within 21% of measurement; compounds' are untested."}, "notes": ["The surface stress is rough: in our test on one face of a metal, it went from 0.8 to 1.9 N/m with the mesh and the thickness.", "The cut breaks 12.7 Y–Al (3.38 Å), 6.3 Al–Si (2.50 Å) and 6.3 Y–Si (2.97 Å) bonds per nm², besides 3.2 Al–Al (3.06 Å) contacts, for the two new faces together.", "The slab is bare and stoichiometric. A learned potential (PET-OMat) chose its cut and starting positions, from which r²SCAN relaxed it. A reconstruction may have been missed, and no other thickness was tried."], "structure": {"cell": {"a": 4.179, "c": 6.619}, "sites": [["Y", "1a", 0, 0, 0], ["Al", "2d", "1/3", "2/3", 0.3578], ["Si", "2d", "1/3", "2/3", 0.7384]], "relaxed_in": "r²SCAN", "starting_structure": "a measured one from the Crystallography Open Database", "slab": {"atoms": 25, "thickness_A": 15.9, "surface_cell": {"a": 4.18, "b": 7.83, "gamma": 74.5}}}, "values": {"surface_energy_J_per_m2": 0.86, "work_function_eV": 3.48, "tensile_surface_stress_averaged_over_directions_N_per_m": 0.2, "outer_atoms_move_out_from_slab_middle_A": {"Al": -0.42}}, "ground_state": {"method": "r²SCAN", "program": "dft", "energy_above_hull_meV_per_atom": 0, "magnetic_order": "none"}, "run_times": {"this_property": ["The learned potential PET-OMat, first guess at the structure, which DFT may not use (5 atoms): 7 s on 4 vCPUs (AMD EPYC).", "The learned potential PET-OMat, screening and relaxations of candidate slabs, 3 runs (at most 112 atoms): from 18 s (1 face) to 2.0 min (12 faces) on 16 vCPUs, summing to 2.9 min.", "r²SCAN relaxation in a fixed cell, 4 runs (cell with vacuum): from 7 s (10 atoms, 81 k-points, 5 steps) to 47 s (40 atoms, 25 k-points, 5 steps) on 16 vCPUs, summing to 1.9 min.", "r²SCAN single point, 4 runs: from 17 s (10 atoms, 882 k-points) to 31 s (40 atoms, 49 k-points, cell with vacuum) on 16 vCPUs (AMD EPYC), summing to 95 s.", "r²SCAN single point, 4 runs: from 11 s (10 atoms, 169 k-points, cell with vacuum) to 44 s (5 atoms, 2,106 k-points) on 4 vCPUs (AMD EPYC), summing to 1.8 min.", "Together these used 1.8 vCPU-hours.", "These runs were for 4 cuts of its faces together."]}}